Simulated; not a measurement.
{"formula": "NaV2O5", "space_group": "Pmn2_1", "property": "lattice thermal conductivity", "of": {"temperature_K": 300}, "method": {"name": "harmonic phonons by finite displacements in r²SCAN+U", "program": "Our DFT code for the forces and phonopy 4.13 for the interpolation, with our own scripts for the force constants and sums", "known_error": "In our tests of r²SCAN, 11 of 136 crystals with a measured structure had an imaginary mode, and in 7 crystals whose lowest mode was at 20i to 73i cm⁻¹, VASP's lay within 9 cm⁻¹ of it."}, "notes": ["Its magnetic state has less symmetry than its space group, as has any distortion that comes with it, which can split modes, and where it makes two kinds of one named point, the softer is listed.", "Wavevectors q are in the reciprocal axes of the conventional cell.", "The remaining notes are on the crystal's structure and ground state.", "r²SCAN+U can choose the wrong magnetic order, or give one to a crystal that really has none.", "A U can give moments to a compound with one d electron that really has none, as it does the metal SrVO₃, and VO₂, whose ions really pair."], "values": {"conductivity_W_per_m_K": null}, "structure": {"cell": {"a": 3.592, "b": 4.828, "c": 11.264}, "sites": [["Na", "2a", 0, 0.1389, 0], ["V", "2a", 0, 0.388, 0.3529], ["V", "2a", 0, 0.3943, 0.6556], ["O", "2a", 0, 0.0567, 0.372], ["O", "2a", 0, 0.0639, 0.6392], ["O", "2a", 0, 0.4834, 0.8268], ["O", "2a", 0, 0.4901, 0.1825], ["O", "2a", 0, 0.5211, 0.5087]], "relaxed_in": "r²SCAN+U (U = 1 eV on V)", "starting_structure": "a calculated one from the Materials Project"}, "ground_state": {"method": "r²SCAN+U", "program": "our DFT code", "energy_above_hull_meV_per_atom": 0, "magnetic_order": "antiferromagnetic"}, "notes_on_the_results": {"notes": ["No conductivity was calculated, since the Boltzmann equation needs every phonon to be real.", "There are imaginary modes at 3 of the 8 wavevectors that were calculated. The lowest calculated mode is 50i cm⁻¹ at q = (1/2, 1/2, 1/2). It has 73% of its kinetic energy on V and 26% on O. V moves furthest. So the crystal would distort at 0 K, unless zero-point motion prevents it. Heat can make such a structure stable, which harmonic phonons can't show."]}, "run_times": {"this_property": ["Our DFT code, r²SCAN+U single point, 222 runs (spin-polarised): from 22 s (32 atoms, 72 k-points) to 3.5 min (64 atoms, 36 k-points) on 16 vCPUs, summing to 4.1 h.", "Our DFT code, PBEsol+U single point, 2 runs (32 atoms, 24 k-points, spin-polarised): 28 to 58 s each on 4 vCPUs (Intel Xeon).", "Our DFT code, PBEsol+U single point (32 atoms, 108 k-points, spin-polarised): 30 s on 16 vCPUs (AMD EPYC).", "Our DFT code, PBEsol+U search for the lowest filling of the orbitals (32 atoms, 8 k-points, spin-polarised, light settings): 59 s on 4 vCPUs (Intel Xeon).", "Our DFT code, PBEsol+U relaxation (32 atoms, 24 k-points, spin-polarised, 9 steps): 66 s on 16 vCPUs (Intel Xeon).", "Our DFT code, PBEsol+U single point with band energies, 3 runs (32 atoms, 108 k-points, spin-polarised): from 33 s (bands at 17 k-points) to 51 s (bands at 87 k-points) on 16 vCPUs (AMD EPYC), summing to 2.0 min.", "Our DFT code, PBEsol+U DFPT permittivity and Born charges with their ground state (32 atoms, 60 k-points, further k-points of its own for the field's response, spin-polarised): 2.1 min on 16 vCPUs (AMD EPYC).", "phonopy, phonon spectrum and thermal properties from given force constants (16 atoms): 6 s on 4 vCPUs (AMD EPYC).", "phonopy, phonon density of states from given force constants (16 atoms): 3 s on 4 vCPUs (AMD EPYC).", "Together these used 67 vCPU-hours."]}}